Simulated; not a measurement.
{"step": "CH3OH* → CH3* + OH*", "covered_by": "Me-amd*, 4 in the cell, or 2.5 a nm²", "abbreviations": {"Me-amd": "N,N'-dimethylacetamidinate, C4H9N2"}, "face": "Ir(111)", "about": "Part of a network of reactions for the thermal atomic layer deposition of Ir on itself. The slab was cut from the crystal at rev-vdW-DF2's lattice (a = 3.859 Å), and is 11.1 Å thick, with its lowest 67% of atoms held. In rev-vdW-DF2's tests of this slab with Cl, CO and an adatom, a finer k-mesh than the energies' moved an energy of adsorption by up to 0.02 eV (1.0%), a wider cell (where the site was the same) by 0.05 eV (2.3%), and more held layers by 0.06 eV (2.9%), where the percentages are of those energies' mean size.", "method": "Plane-wave PAW DFT in our DFT code. rev-vdW-DF2 made the structures and vibrations, from starts that learned potentials proposed, and r²SCAN+rVV10, optB88-vdW and RPBE are single points on those structures. optB88-vdW is close kin to rev-vdW-DF2, so their agreement shows little. RPBE has no dispersion, so it binds large fragments too weakly, to the slab and to each other. A star marks what is adsorbed. Energies are electronic, with no zero-point energy unless they say so. PET-MAD ran with D3 dispersion. The slab is Ir150, with its lowest 100 atoms held, in a cell of 1.61 nm² by 30 Å, with a dipole correction. Its k-mesh is 2×2 shifted for structures and 3×3 shifted for energies, which are extrapolated from a Gaussian smearing of 0.2 eV. Each energy had a search for lower electronic states. rev-vdW-DF2's also tested for a magnet, and the other methods have spin only where it found one. In a bond or a structure the slab's atoms are marked (s) and the layer's (l), and z is from the slab's highest atom under the layer alone. Atoms count as bonded within 1.22 times the sum of their covalent radii plus 0.1 Å, and hollows of different stacking aren't told apart. Wavenumbers are with the slab held still, so by the reduced mass the stretch of a bond to one of its atoms is too low, by up to about half where that atom is much the lighter. The layer is held still too, so the stretch of a heavy atom's bond to one of its light atoms can be several times too low. The layer's copies are spectators, and whatever the equation names is added to them. Every structure has that same count, which stay whole on the slab but are arranged anew, and its energy is taken against the layer alone, as its own search arranged it, which needn't be the lowest way. What is added can squeeze the spectators into the rest of a small cell, which can cost more than on a wide face at this coverage. Only a metal atom that is added, bare or in a complex, may bond to spectators, and not if one of its ligands is their like. Any other bond to one counts as another species, and so as another step. Whether such a layer would form, or last at a process's temperature, isn't tested here. Each reactant and product is at its lowest found, in a cell of its own with the whole layer.", "the_layer_alone_in_rev-vdW-DF2": {"copies_by_their_bonds": {"N to 1 Ir (×2)": 4}}, "search": "The learned potential PET-MAD began 18 scans and 40 guesses with the bonds half made, tried tops in 112 further arrangements of the spectators, and refined the lowest. DFT tried 2 of its lowest paths, and a lower one may exist. Moves between sites, of the spectators too, are taken to be faster than the step.", "known_errors": ["Against 15 barriers of small molecules on Ru, Rh, Ir and NiAl, derived from measurements (three are those of functionals that match molecular beams, one of them RPBE), the mean absolute error was 0.41 eV (46% of the mean size) in rev-vdW-DF2, 0.50 (55%) in r²SCAN+rVV10, 0.35 (39%) in optB88-vdW and 0.16 (18%) in RPBE. On average rev-vdW-DF2 put the 7 from the gas 0.56 eV (77%) too low, the 5 splittings on the surface 0.29 eV (31%) too low and the 3 recombinations 0.28 eV (22%) too high. In rev-vdW-DF2, 29 differences between them of over 0.2 eV (0.87 on average) were 58% off, and 86% had the right sign. So rev-vdW-DF2 missed our pass mark (0.2 eV and 25%, with differences under 50% off and 85% right in sign). RPBE met it. Trends between faces are barely tested. No measured case had a halogen, a precursor or a large ligand, or was on Mo or a silicide.", "That check is of clean faces. Among spectators only two values were checked, water's binding among O on Ru and CO's barrier to burning among O on Rh (with 0.44 of a layer, against the measured 0.5), and the mean absolute error was 0.18 eV (20% of the mean size) in rev-vdW-DF2, 0.33 (37%) in r²SCAN+rVV10, 0.18 (21%) in optB88-vdW and 0.27 (30%) in RPBE. These are too few for a pass.", "A lower arrangement may exist. A fragment that is no step's reactant has seldom had such a start.", "Of 161 random states and tops on covered faces, a search twice as long from another seed found one lower by over 0.1 eV for 29 (18%), by 1.12 eV at most, and only a higher one for 25. It found one for 1 of the 2 that had none.", "In 14 random cases with no spin in the narrower cells, VASP's r²SCAN+rVV10 gave the saddles' heights over their two ends within 0.008 eV of this program's on average (1.0% of their mean size), and 0.04 eV at worst."], "outcome": "The top is a saddle that was converged on DFT's forces, with a negative curvature along its mode. DFT relaxations from its two sides gave the structures before and after it. Those could stop at 0.05 eV/Å, so either may be a shelf and no true minimum.", "top_above_the_reactants_eV": {"covered": {"rev-vdW-DF2": 2.06, "r²SCAN+rVV10": 2.12, "optB88-vdW": 2.06, "RPBE": 2.48, "range": "0.42 eV, 19% of their mean size (0.06 eV without RPBE)"}, "clean": {"rev-vdW-DF2": 2.15, "r²SCAN+rVV10": 2.31, "optB88-vdW": 2.13, "RPBE": 2.28}}, "top_above_the_free_molecule_eV": {"covered": {"rev-vdW-DF2": 1.36, "r²SCAN+rVV10": 1.36, "optB88-vdW": 1.26, "RPBE": 2.29, "range": "1.03 eV, 66% of their mean size (0.10 eV without RPBE)", "signs": "agree"}, "clean": {"rev-vdW-DF2": 1.44, "r²SCAN+rVV10": 1.41, "optB88-vdW": 1.41, "RPBE": 2.24}}, "top_above_the_products_eV": {"covered": {"rev-vdW-DF2": 2.1, "r²SCAN+rVV10": 2.29, "optB88-vdW": 2.1, "RPBE": 2.1, "range": "0.19 eV, 9% of their mean size (0.19 eV without RPBE)"}, "clean": {"rev-vdW-DF2": 2.18, "r²SCAN+rVV10": 2.41, "optB88-vdW": 2.16, "RPBE": 2.17}}, "reaction_energy_eV": {"covered": {"rev-vdW-DF2": -0.04, "r²SCAN+rVV10": -0.17, "optB88-vdW": -0.04, "RPBE": 0.38, "range": "0.55 eV, 349% of their mean size (0.13 eV without RPBE)", "signs": "differ, but only by RPBE's"}, "clean": {"rev-vdW-DF2": -0.03, "r²SCAN+rVV10": -0.1, "optB88-vdW": -0.03, "RPBE": 0.11}}, "rise_of_the_top_from_the_clean_face_eV": {"rev-vdW-DF2": -0.08, "r²SCAN+rVV10": -0.05, "optB88-vdW": -0.15, "RPBE": 0.06, "range": "0.21 eV, of values near zero (0.10 eV without RPBE)", "signs": "differ, but only by RPBE's"}, "rates": {"about": "By transition-state theory, at kT/h over the highest in free energy of the top and the two sides, with no tunnelling, diffusion or count of equivalent paths. Where two fragments meet, a constant is per site, and is to be multiplied by both coverages. The adsorbate's atoms vibrate harmonically on a rigid slab, with imaginary modes and those under 50 cm⁻¹ raised to that, which understates the entropy of what is loosely bound. They leave out the layer's own vibrations and the entropy of its arrangements.", "°C": [200, 300, 400], "forward": {"rev-vdW-DF2_zero_point_change_to_the_top_eV": -0.12, "rev-vdW-DF2_prefactor_over_the_top_at_300_°C_per_s": "7.8e+11", "log10_rate_constant_per_s": {"rev-vdW-DF2": [-8.8, -5.1, -2.5], "r²SCAN+rVV10": [-9.5, -5.7, -3.0], "optB88-vdW": [-8.9, -5.2, -2.6], "RPBE": [-13.3, -8.9, -5.7], "range": [4.5, 3.8, 3.2], "range_without_RPBE": [0.7, 0.6, 0.5]}}, "backward": {"rev-vdW-DF2_zero_point_change_to_the_top_eV": -0.03, "rev-vdW-DF2_prefactor_over_the_top_at_300_°C_per_s": "1.9e+12", "log10_rate_constant_per_s": {"rev-vdW-DF2": [-9.8, -5.9, -3.2], "r²SCAN+rVV10": [-11.9, -7.7, -4.7], "optB88-vdW": [-9.9, -6.0, -3.3], "RPBE": [-9.9, -6.0, -3.3], "range": [2.1, 1.8, 1.5], "range_without_RPBE": [2.1, 1.8, 1.5]}}, "from_the_gas": {"about": "Of an ideal gas that is trapped at every collision, and then either leaves or takes this step, on 15 sites a nm². It assumes a free way to where the path begins, which may be a ready hole in the layer, so the real chance may be orders of magnitude lower.", "collisions_per_site_and_s_at_10_Pa": [14000.0, 13000.0, 12000.0], "log10_chance_per_collision_if_the_way_in_is_free": {"rev-vdW-DF2": [-17.5, -14.9, -13.1], "r²SCAN+rVV10": [-17.5, -15.0, -13.1], "optB88-vdW": [-16.4, -14.0, -12.3], "RPBE": [-27.4, -23.1, -20.1], "range": [11.0, 9.1, 7.8], "range_without_RPBE": [1.1, 1.0, 0.8]}}}, "in_rev-vdW-DF2": {"apart": {"CH3OH*": "it lies clear of the slab", "CH3*": "C to 1 Ir", "OH*": "O to 1 Ir"}, "along_the_path": {"before": {"eV_against_the_top_on_the_structures_mesh": -2.06, "parting_C1–O5_Å": 1.43, "bonded": "no bond to the slab"}, "top": {"eV_against_the_top_on_the_structures_mesh": 0.0, "parting_C1–O5_Å": 2.21, "bonded": "O to 1 Ir"}, "after": {"eV_against_the_top_on_the_structures_mesh": -1.85, "parting_C1–O5_Å": 3.0, "bonded": "C to 1 Ir; O to 1 Ir"}}, "at_the_top": {"bonds_to_the_slab_Å": {"O5–Ir(s)": [2.05]}, "own_bonds_Å": {"C1–H2": 1.09, "C1–H3": 1.09, "C1–H4": 1.09, "O5–H6": 0.98}, "bader_charge_e": -0.3, "bader_charges_e": {"C1": -0.04, "H2": 0.04, "H3": 0.04, "H4": 0.06, "O5": -0.9, "H6": 0.51}, "work_function_eV": {"the_layer_alone": 3.1, "with_it": 3.06}, "wavenumbers_cm-1": "467i 104 140 176 181 253 379 496 523 621 858 869 1350 1369 2992 3138 3164 3502", "to_the_nearest_spectators_Å": ["H4–C(l) 2.69", "H6–H(l) 2.73", "O5–C(l) 2.92"], "structure_Å": "C1 0.00 0.00 2.73; H2 -0.93 0.56 2.67; H3 0.13 -0.69 3.56; H4 0.90 0.52 2.39; O5 -0.70 -1.95 1.98; H6 -1.64 -1.68 2.08; Ir(s) -0.57 -2.16 -0.06; C(l) 1.21 3.17 2.80; H(l) -3.25 -3.59 3.16; C(l) 1.71 -3.45 2.67"}}, "notes": ["CH3OH* is bound differently on the clean face (O to 1 Ir), so the two faces' values are of unlike states.", "Some of the clean face's values are from a cell of another width."], "run_times": ["a search for a fragment's layers with the learned potential PET-MAD (270 atoms): 10,262 s on 16 vCPUs (AMD EPYC).", "anneals by molecular dynamics, and relaxations with a learned potential, and not DFT (210 atoms): 48 s on one shared H100.", "relaxations with a learned potential, and not DFT (210 atoms): 1 s on one shared H100.", "rev-vdW-DF2 relaxation of a slab in our DFT code, 4 runs (210 atoms): 426 to 557 s each on 16 vCPUs (AMD EPYC).", "rev-vdW-DF2 single point on a slab in our DFT code, with a search for lower electronic states, 2 runs (210 to 216 atoms): 1,086 to 1,151 s each on 32 vCPUs (AMD EPYC, Intel Xeon).", "a search for a fragment's poses with the learned potential PET-MAD (156 atoms): 362 s on 16 vCPUs (AMD EPYC).", "a search for a step's saddles with the learned potential PET-MAD, 2 runs (156 to 216 atoms): 7,093 to 7,199 s each on 16 vCPUs (AMD EPYC, Intel Xeon).", "a search for a fragment's poses among spectators with the learned potential PET-MAD (216 atoms): 1,317 s on 16 vCPUs (AMD EPYC).", "rev-vdW-DF2 search for a saddle and its ends in our DFT code, with the learned potential PET-MAD choosing the steps (216 atoms): 5,166 s on 16 vCPUs (AMD EPYC).", "r²SCAN+rVV10 single point on a slab in our DFT code, with a search for lower electronic states, 2 runs (210 to 216 atoms): 431 to 612 s each on 32 vCPUs (AMD EPYC, Intel Xeon).", "optB88-vdW single point on a slab in our DFT code, with a search for lower electronic states, 2 runs (210 to 216 atoms): 194 to 291 s each on 32 vCPUs (Intel Xeon).", "RPBE single point on a slab in our DFT code, with a search for lower electronic states, 2 runs (210 to 216 atoms): 125 to 217 s each on 32 vCPUs (AMD EPYC, Intel Xeon).", "rev-vdW-DF2 single point on a slab in our DFT code, with a search for lower electronic states (210 atoms): 254 s on 16 vCPUs (Intel Xeon).", "rev-vdW-DF2 force constants of an adsorbate by finite differences in our DFT code (216 atoms): 2,304 s on 16 vCPUs (AMD EPYC)."]}